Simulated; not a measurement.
{"formula": "Bi2PdO5", "space_group": "Pnma", "property": "electric field gradients and quadrupole couplings", "method": {"name": "r²SCAN", "program": "dft", "known_error": "In our tests on 74 crystals, 83 quadrupole couplings of various elements lay typically 10% from the measured ones, and within 25% four times in five, though small ones can be far off."}, "notes": ["The gradients are for atoms at rest. Vzz is the tensor's principal value of largest size. A coupling is the size of eQVzz/h, for the isotope's tabulated quadrupole moment Q (Stone, IAEA, INDC(NDS)-0833, 2021, and for Bi arXiv:2503.19488). A site's number counts its element's sites in the structure's order. The gradients are calculated with harder PAW data than usual, which can change the gradients at elements other than Bi by about a tenth.", "Spin–orbit coupling is left out, which can move the gradients at and beside Bi. In our tests it moved some heavy elements' by next to nothing, and Bi's in Bi₂Se₃ by over half."], "caution": "Some of these results are doubtful; see the notes after them.", "structure": {"cell": {"a": 8.382, "b": 3.838, "c": 14.818}, "sites": [["Bi", "4c", 0.1523, 0.25, 0.0669], ["Bi", "4c", 0.199, 0.25, 0.7543], ["Pd", "4c", 0.0684, 0.25, 0.4278], ["O", "4c", 0.1925, 0.25, 0.3155], ["O", "4c", 0.2669, 0.25, 0.4955], ["O", "4c", 0.3631, 0.25, 0.1476], ["O", "4c", 0.3957, 0.25, 0.6651], ["O", "4c", 0.4275, 0.25, 0.9574]], "relaxed_in": "r²SCAN", "starting_structure": "a calculated one from the Alexandria database"}, "values": {"sites": {"Bi1": {"Vzz_1e21_V_per_m2": -50.4, "asymmetry": 0.67, "Vzz_axis": "towards a neighbouring O", "isotope": "209Bi", "quadrupole_coupling_size_MHz": 515, "highest_NQR_line_MHz": 82.6}, "Bi2": {"Vzz_1e21_V_per_m2": -59.6, "asymmetry": 0.41, "Vzz_axis": "towards a neighbouring O", "isotope": "209Bi", "quadrupole_coupling_size_MHz": 608, "highest_NQR_line_MHz": 99.9}, "Pd": {"Vzz_1e21_V_per_m2": null}, "O1": {"Vzz_1e21_V_per_m2": -13.1, "asymmetry": 0.91, "isotope": "17O", "quadrupole_coupling_size_MHz": 8.1, "highest_NQR_line_MHz": 2.17}, "O2": {"Vzz_1e21_V_per_m2": 12.4, "asymmetry": 0.79, "isotope": "17O", "quadrupole_coupling_size_MHz": 7.65, "highest_NQR_line_MHz": 2.09}, "O3": {"Vzz_1e21_V_per_m2": -6.65, "asymmetry": 0.88, "isotope": "17O", "quadrupole_coupling_size_MHz": 4.11, "highest_NQR_line_MHz": 1.11}, "O4": {"Vzz_1e21_V_per_m2": -4.09, "asymmetry": 0.92, "isotope": "17O", "quadrupole_coupling_size_MHz": 2.53, "highest_NQR_line_MHz": 0.678}, "O5": {"Vzz_1e21_V_per_m2": -14.5, "asymmetry": 0.52, "isotope": "17O", "quadrupole_coupling_size_MHz": 8.99, "highest_NQR_line_MHz": 2.58}}}, "ground_state": {"method": "r²SCAN", "program": "dft", "energy_above_hull_meV_per_atom": 106, "magnetic_order": "none"}, "notes_on_the_results": {"notes": ["In 10²¹ V/m², Vzz comes out as −6.08 (asymmetry 0.11) at Pd. That isn't given as a value, since it's what is left of large parts that cancel, on which our codes have disagreed.", "By Löwdin's projections, Bi1's p orbital along the axis of Vzz holds 0.67 electrons, and the two across it 0.53 each on average; Bi2's p orbital along the axis of Vzz holds 0.63 electrons, and the two across it 0.51 each on average. These counts move charge from anions to cations, so they compare only between sites with like neighbours, and to about 0.03 electron. In our tests an imbalance of under 0.2 electron followed the gradient poorly.", "Where the asymmetry is near 1, Vzz's sign and axis say little.", "The remaining notes are on the crystal's structure and ground state.", "The crystal's relaxation moved far from the starting structure.", "The ground state's band edges weren't searched for again with spin–orbit coupling, so its gap with that may be too wide.", "In r²SCAN, a gap as narrow as this crystal's is often half the real one, or less."]}, "run_times": {"this_property": ["r²SCAN single point with electric field gradients (32 atoms, 84 k-points, 800 eV cutoff): 74 s on 16 vCPUs (Intel Xeon).", "r²SCAN single point (32 atoms, 84 k-points): 45 s on 16 vCPUs (Intel Xeon).", "Together these used 32 vCPU-minutes."]}}